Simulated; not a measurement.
{"formula": "Y6PtBi2", "space_group": "P-62m", "property": "relaxed structure and formation energy", "method": {"name": "r²SCAN+rVV10", "program": "our DFT code", "known_error": "On compounds with a large volume per atom in our tests, it missed measured formation enthalpies by 0.06 eV per atom and volumes by 1.7% on average. Its competing phases and elements may have used any of our builds. Put on one zero, their energies agreed within 0.13 meV per atom in nine of ten, but about one magnetic run in fifty ended in another state."}, "notes": ["A learned potential took the relaxation's first steps, and DFT finished it. No distortion of lower symmetry was looked for, except any that an order of spins or orbitals brings, so the crystal may be unstable against one.", "The values with spin–orbit coupling rest on a further run, with no atom moved and the spins started along c. All the others leave it out. In our tests on six compounds, our DFT code and VASP differed by 0.01 eV per atom on average in the coupling's effect on the formation energy.", "The hull is built from a list of measured and predicted phases of these elements, in the same method. Most of those were relaxed by a learned potential and then loosely by DFT, which in a few left the potential's cell as it was.", "In our tests the cohesive energies of 22 transition metals missed by 0.4 eV per atom on average, and a compound carries its elements' errors in proportion.", "Without spin–orbit coupling, which lowers free atoms of Tl, Pb, Bi and Po, the cohesive energy is too high.", "The states at the Fermi level are averaged over about 0.1 eV.", "A label such as Y1 counts that element's sites, in the structure's order.", "The formation energy is relative to hcp Y (ferromagnetic in r²SCAN+rVV10, unlike the real metal; the moments lower that metal by about 40 meV per Y atom), fcc Pt and rhombohedral Bi.", "Our list of phases has no other structure of this formula, so none was compared.", "r²SCAN+rVV10 can give a metal moments that are too large, or that the real one lacks, and can choose the wrong order."], "structure": {"cell": {"a": 8.399, "c": 4.147}, "sites": [["Y", "3f", 0.3996, 0, 0], ["Y", "3g", 0.76, 0, 0.5], ["Pt", "1a", 0, 0, 0], ["Bi", "2d", "1/3", "2/3", 0.5]], "relaxed_in": "r²SCAN+rVV10", "before_relaxation": {"source": "a calculated one from the Alexandria database", "space_group": "P-62m", "cell": {"a": 8.474, "c": 4.146}, "sites": [["Y", "3f", 0.3968, 0, 0], ["Y", "3g", 0.7599, 0, 0.5], ["Pt", "1a", 0, 0, 0], ["Bi", "2d", "1/3", "2/3", 0.5]]}}, "values": {"formation_energy_eV_per_atom": -0.864, "energy_above_hull_meV_per_atom": 9, "cohesive_energy_eV_per_atom": 5.01, "band_gap_eV": 0.0, "states_at_fermi_level_per_eV_per_atom": 0.55, "unenhanced_sommerfeld_coefficient_mJ_per_K2_per_mol_of_atoms": 1.3, "density_g_per_cm3": 7.52, "volume_Å3_per_atom": 28.15, "magnetic_order": "ferromagnetic", "kind_of_order_is_decided_in_this_method": true, "net_moment_μB_per_formula_unit": 4.29, "formation_energy_with_spin_orbit_eV_per_atom": -0.845, "band_gap_with_spin_orbit_eV": 0.0, "states_at_fermi_level_with_spin_orbit_per_eV_per_atom": 0.56, "dimensions_of_bonding": 3, "is_polar": false, "nearest_neighbours_Å": {"Y–Pt": 2.89, "Y–Bi": 3.26}, "neighbours": {"Y1": "4 Bi at 3.30 Å, 1 Pt at 3.36 Å and 6 Y (4 at 3.59 and 2 at 3.67 Å)", "Y2": "2 Pt at 2.89 Å (92° apart), 2 Bi at 3.26 Å and 8 Y (2 at 3.49, 4 at 3.59 and 2 at 3.67 Å)", "Pt": "9 Y (6 at 2.89 and 3 at 3.36 Å)", "Bi": "9 Y (3 at 3.26 and 6 at 3.30 Å)"}, "lowest_mixture_of_other_formulas": [{"formula": "Y5PtBi2", "space_group": "Pnma", "share_of_atoms": 0.889, "formation_energy_eV_per_atom": -0.982, "structure_is_by_analogy": true}, {"formula": "Y", "share_of_atoms": 0.111}], "energy_above_that_mixture_meV_per_atom": 9}, "notes_on_the_results": {"notes": ["The relaxed crystal is itself among the listed phases, one from Alexandria."]}, "run_times": {"relaxation_and_ground_state": ["The learned potential PET-MAD, first guess at the structure, which DFT may not use (9 atoms): 11 s on 4 vCPUs (AMD EPYC).", "Our DFT code, r²SCAN+rVV10 single point, 4 runs (9 atoms): from 16 s (250 k-points, light settings) to 41 s (250 k-points, spin-polarised, light settings) on 4 vCPUs (AMD EPYC), summing to 1.8 min.", "Our DFT code, r²SCAN+rVV10 single point, 7 runs (spin-polarised): from 13 s (9 atoms, 360 k-points, light settings) to 91 s (18 atoms, 216 k-points) on 16 vCPUs, summing to 4.2 min.", "Our DFT code, r²SCAN+rVV10 relaxation, 2 runs (spin-polarised): 19 s (9 atoms, 225 k-points, 5 steps) and 44 s (18 atoms, 84 k-points, 4 steps) on 16 vCPUs (AMD EPYC).", "Our DFT code, r²SCAN+rVV10 single point (9 atoms, 250 k-points, spin-polarised, light settings): 3.6 min on 16 vCPUs (AMD EPYC).", "Our DFT code, r²SCAN+rVV10 single point with band energies (9 atoms, 432 k-points, bands at 98 k-points, spin-polarised): 32 s on 16 vCPUs (AMD EPYC).", "Our DFT code, r²SCAN+rVV10 single point with density of states (9 atoms, 112 k-points, 896-point k-mesh for the density of states, spin-polarised): 17 s on 16 vCPUs (AMD EPYC).", "Our DFT code, r²SCAN+rVV10+SOC single point with density of states (9 atoms, 112 k-points, 896-point k-mesh for the density of states): 33 s on 16 vCPUs (AMD EPYC).", "Together these used 2.8 vCPU-hours."]}}